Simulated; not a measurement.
{"formula": "Ba3ZnSb2O9", "space_group": "P6_3/mmc", "property": "Seebeck coefficient against doping and temperature", "of": {"carriers": "electrons"}, "method": {"name": "Boltzmann equation at a constant relaxation time, on r²SCAN's bands with spin–orbit coupling", "program": "The DFT code and BoltzTraP2 26.3.1", "known_error": "In our only tests with gaps over 1 eV in r²SCAN, on three oxides and TiCoSb, whose gaps reach 2.2 eV, it fell short of all 14 measured coefficients, typically by a third. Our checks add no k-points between the lines that a note describes, so a value can occasionally be off by several times what they show, above all where many bands cross near an edge, as in a supercell."}, "notes": ["Each mass is that of one parabolic band with as many electrons and the same conductivity or Seebeck coefficient.", "The values without an axis are for grains of all orientations side by side.", "While one sign of carrier conducts, the coefficient depends on how the relaxation time changes with energy, and not on its length. The second set of values has scattering in proportion to the density of states, which in doped crystals missed measurements by more, nearly always falling short, and sometimes had the wrong sign.", "The highest power factor is sought among the dopings of 10¹⁷ to 10²¹ per cm³ that give the coefficient the carriers' own sign, and leave the Fermi level within 0.5 eV of the gap.", "Doping only moves the Fermi level in the static crystal's bands, which is crude at 10²¹ per cm³. Phonon drag and polarons are left out, and whether the crystal can be so doped or so heated isn't calculated.", "The remaining notes are on the crystal's structure and ground state.", "The gap in r²SCAN is typically 20 to 30% too narrow, by our tests."], "values": {"net_doping_per_cm3": [1e+18, 1e+19, 1e+20, 1e+21], "seebeck_coefficient_microvolt_per_K": {"300 K": [-350, -166, -47, null], "600 K": [-441, -248, -91, null], "900 K": [-496, -300, -128, null]}, "seebeck_coefficient_with_scattering_by_density_of_states_microvolt_per_K": {"300 K": [-304, -126, -25, null], "600 K": [-392, -201, -56, null], "900 K": [-443, -249, -84, null]}, "seebeck_coefficient_by_axis_microvolt_per_K": {"a": {"300 K": [-350, -166, -48, null], "600 K": [-442, -248, -91, null], "900 K": [-496, -301, -128, null]}, "c": {"300 K": [-349, -165, null, null], "600 K": [-440, -247, null, null], "900 K": [-495, -299, -127, null]}}, "conductivity_over_relaxation_time_1e18_per_ohm_m_s": {"300 K": [0.084, 0.83, 7.5, null], "600 K": [0.08, 0.8, 7.4, null], "900 K": [0.077, 0.77, 7.2, null]}, "conductivity_over_relaxation_time_by_axis_1e18_per_ohm_m_s": {"a": {"300 K": [0.085, 0.84, 7.7, null], "600 K": [0.082, 0.81, 7.6, null], "900 K": [0.079, 0.78, 7.4, null]}, "c": {"300 K": [0.082, 0.8, 7.1, null], "600 K": [0.078, 0.77, 7.1, null], "900 K": [0.075, 0.74, 6.9, null]}}, "fermi_level_above_the_conduction_band_bottom_eV": {"300 K": [-0.04, 0.04, 0.22, null], "600 K": [-0.13, 0.0, 0.21, null], "900 K": [-0.25, -0.06, 0.19, null]}, "conductivity_mass_in_electron_masses": {"300 K": [0.34, 0.34, 0.38, null], "600 K": [0.35, 0.35, 0.38, null], "900 K": [0.36, 0.37, 0.39, null]}, "seebeck_mass_in_electron_masses": {"300 K": [0.33, 0.33, 0.34, null], "600 K": [0.33, 0.33, 0.35, null], "900 K": [0.34, 0.34, 0.35, null]}, "highest_power_factor_over_relaxation_time_1e10_W_per_m_K2_s": {"300 K": 2.4, "600 K": 6.5, "900 K": 12}, "doping_at_that_power_factor_per_cm3": {"300 K": 2e+19, "600 K": 5e+19, "900 K": 9e+19}, "seebeck_coefficient_at_that_power_factor_microvolt_per_K": {"300 K": -132, "600 K": -135, "900 K": -132}, "gap_of_these_bands_eV": 3.09}, "structure": {"cell": {"a": 5.865, "c": 14.493}, "sites": [["Ba", "2b", 0, 0, 0.25], ["Ba", "4f", "1/3", "2/3", 0.088], ["Zn", "2a", 0, 0, 0], ["Sb", "4f", "1/3", "2/3", 0.6516], ["O", "6h", 0.5185, 0.037, 0.25], ["O", "12k", 0.1693, 0.3386, 0.5841]], "relaxed_in": "r²SCAN", "starting_structure": "a measured one from the Crystallography Open Database"}, "ground_state": {"method": "r²SCAN", "program": "dft", "energy_above_hull_meV_per_atom": 0, "magnetic_order": "none"}, "notes_on_the_results": {"notes": ["The bands have a gap of 3.09 eV, against a gap of 3.08 eV without spin–orbit coupling.", "The sums count the calculated bands' states within 1.2 eV of the band edges, with BoltzTraP2's limit on the Fermi function's argument (fd._FD_XMAX) set to 60. For the second set, our script finds the mean squared velocity at each energy in bins of 0.005 meV, on up to eight randomly shifted k-meshes.", "BoltzTraP2 interpolated the bands from 133 k-points that symmetry leaves distinct, and misses further points near the edges by about 1 meV. The crystal's lattice planes lie up to 14.5 Å apart, so each k-point near a band edge was put on a line of 12 across the zone, at right angles to those planes. As a check, the sums were repeated with lines of half as many, and with a Fourier series that is smoother from one line to the next, each time with other random shifts. That changes the given tables of Seebeck coefficients and conductivities by 5% or less, with a coefficient's size taken as at least 86 μV/K and at most 500. Any that it changes by over 5%, or doesn't give, is null, as is an axis's coefficient wherever its conductivity is. So is any mass or power factor that rests on one, or itself changes by over 10%, or whose best doping isn't settled.", "A Seebeck coefficient is also null where the Fermi level would lie over 0.5 eV beyond the gap, which wasn't calculated."]}, "run_times": {"this_property": ["r²SCAN+SOC single point with band energies, 3 runs (30 atoms, 32 k-points): from 18 s (bands at 6 k-points) to 66 s (bands at 64 k-points) on 16 vCPUs (AMD EPYC), summing to 1.9 min.", "r²SCAN+SOC single point with band energies (30 atoms, 32 k-points, bands at 81 k-points): 76 s on 16 vCPUs (Intel Xeon).", "BoltzTraP2, band interpolation and Boltzmann transport, 3 runs (30 atoms, 27 bands): from 22 s (82 irreducible k-points) to 25 s (133 irreducible k-points) on 4 vCPUs (AMD EPYC), summing to 70 s.", "Together these used 55 vCPU-minutes."]}}